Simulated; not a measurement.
{"defect": "a dangling bond on Si, backed by two N and one O", "passivant": "NH₂", "place": "1.9 Å into the amorphous Si₄O₅N₂ from interface 1, Si(001) under Si₄O₅N₂", "stack": "Si₄O₅N₂ on Si(001)", "series": ["one dangling bond's passivants (at H150, a dangling bond on Si, backed by two N and one O) in a stack of Si₄O₅N₂ on Si(001), by the passivant", "NH₂ on the dangling bonds in a stack of Si₄O₅N₂ on Si(001)"], "model": "The clean cell has 236 atoms and is 11.5 × 11.5 Å in the plane. It repeats 18 Å of Si and 11 Å of amorphous Si₄O₅N₂, with no vacuum. In the plane the Si has r²SCAN's lattice constant (a = 5.444 Å). The film is one small, fully bonded network of about 2.4 g/cm³, which stands in for the glass. The channel's atoms with one, two and three bonds to O or N number 4, 4 and 1 at interface 1, and 4, 5 and 3 at interface 2. The cell is one of 48 networks that were annealed by switching bonds under a model of springs, with six H atoms on chosen sorts of site. The learned potential PET-MAD relaxed the lowest, and r²SCAN chose among eight for a low energy, a clean gap, a small field in the channel and a usual density. The cell was aged until 47 anneals and pushes with PET-MAD proposed nothing that r²SCAN put 0.01 eV lower. r²SCAN then relaxed its atoms and its period. A real interface has many local structures, and this is only one.", "method": "Plane-wave PAW DFT in our DFT code, with waves that fade out about a cutoff of 510 eV and end at 561, the one k-point (¼, ¼, ¼) and 0.01 eV of Gaussian smearing. The meta-GGA r²SCAN and the screened hybrid HSE06 each relaxed all the atoms, at a fixed lattice. The learned potential PET-MAD, which knows no charge, relaxed 12 starts of the bare defect and 62 with the passivant, and proposed their forms. Rough neutral single points, and then the relaxed states' orbitals, suggested which charges could be stable with the Fermi level between about -1.6 and 2.7 eV on HSE06's scale below. No charge past ±4 was tried, nor past ±2 in a cell that differs from the clean one only by an O atom or an added H. r²SCAN relaxed the likeliest forms, and any that were built by rule, with the charge +1, 0 or −1 when bare and 0 with the passivant. In each charge that the passivated one held, it also relaxed any new form among the lowest two that another learned potential found from those forms and 32 or more distortions. For the passivated defect that search had two rounds, whose starts and forms are counted together, repeats included. The second had more and other distortions, and handed up to twice as many forms to r²SCAN. HSE06 relaxed the lowest of them, and further starts. Each charge's lowest state was then solved again with a free spin and a search for lower electronic states. A charge counts only if it stays at the defect, and its periodic images are removed by this study's own solution of Komsa and Pasquarello's model for layered dielectrics. The single points are only of the charges that HSE06 holds. So small a cell can't show a shallow level. A layer's band edges are calculated apart, in the same functional on a k-mesh, and lined up by the potential at its inner atoms. They are the bulk material's, and lack a thin layer's confinement, though a monolayer's are those of the lone sheet. A crystal's have r²SCAN's shift from spin–orbit coupling, which nothing else has, and a glass's lie in the tails of its bands. No energy has vibrations or temperature.", "known_errors": "Against 10 measured activation energies of H₂'s reaction with dangling bonds and of the H's loss, with zero-point terms, HSE06 was 0.35 eV off on average (16% of their size). That missed our marks, but beat predicting no change between like cases. The others' mean misses were: HISS 0.36 eV (17%), r²SCAN 0.39 eV (18%). At the Si and Ge of a channel, its barriers counted from H₂ in the gas were on average 0.33 eV too low (21%), and its energies to free an H atom 0.48 eV too high (18%). Some of the measured barriers count from H₂ dissolved in the oxide, which could move that first error by 0.1 eV (6%) either way. Those are all in Si, SiGe, SiC or SiO₂, and no other material's, passivant's or step's energy was checked. r²SCAN's anharmonic X–H stretches were on average 2.6% from 12 measured ones, some of them on free surfaces. That failed our check, as it did no better between like cases than predicting no change. Against 10 measured levels of dangling bonds at Si and SiC under SiO₂, HSE06 was 0.58 eV off on average (28% of the gap). That failed our check, as it did no better between like cases than predicting no change. On Si its +1/0 levels were on average 0.31 eV too low (28%), and its 0/−1 levels 0.13 eV too high (12%). On SiC those of a C adatom over a second-layer C, which may not be the measured centre, were 2.01 eV too high (62%). Against 46 measured levels of main-group defects in bulk crystals, placed in the middle of such stacks' channels, HSE06 gave a value for 43, and was 0.13 eV off on average (7% of the gap). That missed our marks, but beat predicting no change between like cases. Against 24 measured levels of transition metals placed likewise, HSE06 was 0.18 eV off on average (13% of the gap). That passed our check. Against 9 measured levels in insulators, which are less surely assigned, HSE06 gave a value for 7, and was 0.54 eV off on average (8% of the insulator's calculated gap), mostly too low. That missed our marks, but beat predicting no change between like cases. Against 36 measured valence offsets at insulators, HSE06 was 0.73 eV off on average (36% of their size), mostly too low. That missed our marks, but beat predicting no change between like cases. HSE06's isotropic hyperfine couplings were a median of 22% from 9 measured ones. That missed our marks, but beat predicting no change between like cases. A 4×4 k-mesh moved r²SCAN's formation energies of seven defects by up to 0.03 eV (about 1%) in a stack on Si that is 12 Å wide, and a Si vacancy's by 0.18 eV (about 5%) in one of 11 Å. The search for forms had one round unless the method says two, and it can miss a lower one, above all in a glass. After one round, a harder search put some charge over 0.1 eV lower in r²SCAN in 18 of 70 random defects, by 0.55 eV on average (19% of those formation energies) and up to 1.3. After two, a third round did so in 8 of 50 others, by 0.47 eV on average (23% of those formation energies) and up to 1.0. A state with fewer than two unpaired electrons had our DFT code's light search for lower electronic states, and its standard one lowered none of 180 such states. In 139 defects, VASP's r²SCAN levels on the same structures differed by 0.02 eV on average (0.8% of the first layer's HSE06 gap). In 73 cases drawn at random, a wider search from another seed found a passivated form over 0.1 eV lower in r²SCAN for 21, by up to 3.44 eV (74% of its binding energy). In 69 cases, VASP's r²SCAN binding energy on the same structures differed by 0.03 eV on average (0.5%).", "notes": ["The stack was built round an H atom at this site, so a larger passivant may have less room than one that was there as the insulator grew.", "In each charge the search preferred forms in which the passivant stays as a cap on that atom. One with other bonds can be lower.", "Bare: The defect may have further levels in its own layer's wider gap, since a charge whose orbital lies in the bands of Si can't be kept on it here.", "Bare: At a level outside the gap of Si, one of the two charges would in time give its carrier to those bands. It stays at the defect here, since this thin cell's gap is wider or its own atoms hold it.", "With the passivant: No other charge was run, as no form had an orbital at the defect that could take one in that range. This cell can't show a shallow level.", "With the passivant: The defect may have further levels in its own layer's wider gap, since a charge whose orbital lies in the bands of Si can't be kept on it here."], "conventions": "Edges, levels and orbitals count from each functional's own valence edge of Si, where that layer comes nearest to the bare defect. A built-in field makes that edge vary with depth, which moves any energy that changes the charge. A binding energy is what it takes to remove the passivant, and a reaction energy is negative where passivation gives energy off. An energy at an edge or at mid-gap has the Fermi level there in Si, and each defect in its lowest held charge. Atoms keep their numbers in the clean stack, added ones follow those, and z runs across the layers. Each near atom is at its periodic image nearest the defect, so a bond may cross the cell's edge. An IAO charge is an atom's charge in our DFT code's intrinsic atomic orbitals.", "band_edges_eV": {"HSE06": {"Si": {"valence": 0.0, "conduction": 1.13}, "amorphous Si₄O₅N₂": {"valence": -2.43, "conduction": 3.57}}, "HISS": {"Si": {"valence": 0.0, "conduction": 1.41}, "amorphous Si₄O₅N₂": {"valence": -2.76, "conduction": 4.1}}, "TASK": {"Si": {"valence": 0.0, "conduction": 1.0}, "amorphous Si₄O₅N₂": {"valence": -2.32, "conduction": 4.3}}, "r²SCAN": {"Si": {"valence": 0.0, "conduction": 0.76}, "amorphous Si₄O₅N₂": {"valence": -2.04, "conduction": 3.0}}, "G₀W₀ from HSE06, in the bulk crystal, on HSE06's scale, with no like correction to the defect's levels": {"known_error": "G₀W₀'s edges aren't shown to be better than the hybrids'. It has no vertex terms or vibrations, its gap of Si is 1.41 eV, or 26% over the 1.12 measured at room temperature, and a start from r²SCAN made seven crystals' gaps 6 to 15% narrower.", "Si": {"valence": -0.55, "conduction": 0.86}}}, "binding_energy_eV": {"against a free NH₂ radical": {"with both in charge 0": {"HSE06": 4.59, "HISS": 4.73, "r²SCAN": 4.6}, "at the valence edge": {"HSE06": 3.46, "HISS": 3.44, "r²SCAN": 3.91}, "at mid-gap": {"HSE06": 4.03, "HISS": 4.14, "r²SCAN": 4.29}, "at the conduction edge": {"HSE06": 4.59, "HISS": 4.73, "r²SCAN": 4.6}}}, "reaction_energy_at_mid-gap_eV": {"exchanging atoms with N₂ molecules and H₂ molecules": {"HSE06": -2.55, "HISS": -2.79, "r²SCAN": -2.81}, "from NH₃, giving off 1/2 H₂": {"HSE06": -1.43, "HISS": -1.56, "r²SCAN": -1.82}}, "effect on the gap of Si": {"bare, it has the charge +1 across the gap, as a fixed charge or an ionised donor; with the passivant, it is neutral across the gap": ["HSE06"], "bare, it has a deep level in the gap; with the passivant, it is neutral across the gap": ["HISS", "r²SCAN"]}, "lowest_held_charges_as_the_Fermi_level_rises_through_that_gap": {"bare": {"HSE06": ["+1"], "HISS": ["+1", "0"], "TASK": ["+1", "0"], "r²SCAN": ["+1", "0"]}, "passivated": {"HSE06": ["0"], "HISS": ["0"], "r²SCAN": ["0"]}}, "charge_transition_levels_eV": {"bare": {"+1/0": {"HSE06": 1.13, "HISS": 1.29, "TASK": 0.68, "r²SCAN": 0.69}, "0/−1": {"HSE06": 1.59, "HISS": 1.98, "TASK": 1.59, "r²SCAN": 1.36}}, "passivated": "No deep level was found."}, "agreement_of_the_functionals": {"spread_of_the_binding_energy_at_mid-gap": "0.26 eV, or 6% of HSE06's binding energy", "all_give_the_reaction_with_the_elements_one_sign": true, "all_give_one_effect_on_the_gap": false}, "bare_at_mid-gap_in_HSE06": [{"charge": "+1", "net_spin_moment_mu_B": 0, "atoms": [{"atom": "Si149", "bonds_angstrom": {"O197": 1.597, "N126": 1.69, "N128": 1.751, "N131": 1.891}, "bond_angles_degrees": [86.8, 87.5, 114.0, 119.5, 120.1, 120.6], "iao_charge": 1.62, "iao_charge_in_the_clean_stack": 1.38}], "new_bonds_angstrom": {"N131–Si149": 1.89}, "largest_move_of_a_host_atom_angstrom": {"within 5 Å": 0.8, "beyond": 0.16}, "included_correction_for_periodic_images_eV": 0.1}], "passivated_in_HSE06": [{"charge": "0", "net_spin_moment_mu_B": 0, "atoms": [{"atom": "N237", "bonds_angstrom": {"H238": 1.0, "H239": 1.006, "Si149": 1.678}, "bond_angles_degrees": [111.2, 117.4, 128.0], "iao_charge": -0.97}, {"atom": "H238", "bonds_angstrom": {"N237": 1.0}, "iao_charge": 0.32}, {"atom": "H239", "bonds_angstrom": {"N237": 1.006}, "iao_charge": 0.32}, {"atom": "Si149", "bonds_angstrom": {"O197": 1.624, "N237": 1.678, "N126": 1.758, "N128": 1.778}, "bond_angles_degrees": [100.7, 103.8, 104.1, 109.7, 119.3, 120.2], "iao_charge": 1.59, "iao_charge_in_the_clean_stack": 1.38}], "new_bonds_angstrom": {"Si149–N237": 1.68, "N237–H238": 1.0, "N237–H239": 1.01}, "largest_move_of_a_host_atom_angstrom": {"within 5 Å": 0.2, "beyond": 0.04}, "included_correction_for_periodic_images_eV": 0.0, "near_atoms_angstrom": {"N237": [-0.1, -0.13, 0.07], "H239": [-1.01, 0.18, -0.22], "H238": [-0.09, -0.42, 1.02], "Si149": [1.21, 0.36, -0.87], "O197": [0.51, 0.42, -2.34], "N128": [2.59, -0.72, -0.58], "N126": [1.87, 1.97, -0.65], "O190": [-0.26, 0.77, 2.72], "O196": [2.16, 0.04, 1.85], "O215": [-0.51, 3.08, 0.12], "Si161": [1.32, 1.17, 2.63], "Si175": [1.09, 3.07, 0.38], "O223": [-2.49, 2.02, -1.12], "Si179": [3.1, -1.0, 1.02], "O218": [1.38, 2.62, 1.92], "Si160": [-1.49, 3.31, -1.15], "Si111": [-0.09, 0.15, -3.84], "O227": [2.73, -2.49, 1.51], "Si178": [3.79, -0.63, -1.76], "Si170": [-1.2, 0.86, 4.03], "Si165": [3.44, 2.28, -1.28], "H146": [1.18, -2.29, 3.67], "N131": [3.84, 0.99, -2.31]}}], "hydrogen's_vibrations_in_r²SCAN": {"charge": "0", "stretches_with_only_that_bond's_atoms_moving_per_cm": [{"bond": "N237–H239", "length_angstrom": 1.008, "with_H": {"harmonic": 3610, "anharmonic_fundamental": 3470}, "with_D": {"harmonic": 2638, "anharmonic_fundamental": 2563}}]}, "run_times": ["r²SCAN relaxation in our DFT code, 12 runs (235 to 238 atoms): 57 to 336 s each on 16 vCPUs (AMD EPYC, Intel Xeon).", "search of the defect's forms with the learned potential PET-MAD, 3 runs (235 to 238 atoms): 239 to 799 s each on 16 vCPUs (AMD EPYC, Intel Xeon).", "r²SCAN single point with a search for lower states in our DFT code, 5 runs (235 to 238 atoms): 83 to 429 s each on 16 vCPUs (AMD EPYC, Intel Xeon).", "r²SCAN rough single points on the proposed forms in our DFT code, 5 runs (235 to 238 atoms): 69 to 145 s each on 16 vCPUs (AMD EPYC, Intel Xeon).", "HSE06 relaxation in our DFT code, 4 runs (235 to 238 atoms): 187 to 653 s each on 16 vCPUs (AMD EPYC, Intel Xeon).", "HSE06 single point with a search for lower states in our DFT code, 4 runs (235 to 236 atoms): 28 to 40 s each on one H200.", "HSE06 relaxation in our DFT code (235 atoms): 16 s on one H200.", "HISS single point with a search for lower states in our DFT code, 4 runs (235 to 236 atoms): 48 to 57 s each on one H200.", "TASK single point with a search for lower states in our DFT code, 4 runs (235 to 236 atoms): 86 to 137 s each on 16 vCPUs (AMD EPYC).", "relaxations with a learned potential, and not DFT, 2 runs (238 atoms): 7 s each on one shared H100.", "HSE06 single point with a search for lower states in our DFT code (238 atoms): 887 s on 32 vCPUs (Intel Xeon).", "HISS single point with a search for lower states in our DFT code (238 atoms): 561 s on 32 vCPUs (AMD EPYC).", "r²SCAN displacements of hydrogen in our DFT code (238 atoms): 198 s on 16 vCPUs (AMD EPYC)."]}